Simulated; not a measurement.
{"formula": "Sr2MgPtO6", "space_group": "R-3", "property": "magnetic ground state among collinear orders", "method": {"name": "r²SCAN", "program": "dft", "known_error": "On oxides and halides that come out as metals without a U in our tests, it told rightly whether a magnet has a net moment or is an antiferromagnet in 25 of 44, and gave moments to 32 of 38 that have no magnetic order. Its competing phases and elements may have used any of our builds. Put on one zero, their energies agreed within 0.13 meV per atom in nine of ten, but about one magnetic run in fifty ended in another state."}, "notes": ["The moments are spins alone, and a site's is that within a sphere whose radius is about 0.4 of its atom's shortest bond.", "The values with spin–orbit coupling rest on a further run, with no atom moved and the spins started along c. All the others leave it out.", "Without a U, r²SCAN can turn an insulating oxide or halide with moments into a metal.", "The magnetic orders were compared without spin–orbit coupling, which is strong on Pt, and can change which is lowest.", "r²SCAN can give a metal moments that are too large, or that the real one lacks, and can choose the wrong order."], "caution": "Some of these results are doubtful; see the notes after them.", "structure": {"cell": {"a": 5.608, "c": 13.559}, "sites": [["Sr", "6c", 0, 0, 0.25], ["Mg", "3a", 0, 0, 0], ["Pt", "3b", 0, 0, 0.5], ["O", "18f", 0.0088, 0.4626, 0.2485]], "relaxed_in": "r²SCAN", "starting_structure": "a calculated one from the Open Quantum Materials Database"}, "values": {"magnetic_order": "ferromagnetic", "kind_of_order_is_decided_in_this_method": false, "net_moment_μB_per_formula_unit": 2.0, "magnetisation_T": 0.19, "site_moments_μB": {"Pt": 0.59, "O": 0.18}, "spin_polarisation_at_fermi_level_percent": -94, "whole_band_gap_of_the_insulating_spin_eV": 2.81, "with_spin_orbit": {"sizes_of_spin_moments_μB": {"Pt": 0.42, "O": 0.13}, "net_spin_moment_μB_per_formula_unit": 1.42}, "without_it_on_the_same_k_points": {"sizes_of_spin_moments_μB": {"Pt": 0.59, "O": 0.18}, "net_spin_moment_μB_per_formula_unit": 2.0}, "list_of_orders": [{"order": "parallel spins", "energy_meV_per_magnetic_atom": 0}, {"order": "spins opposed in half of the Pt–Pt pairs at 5.56 Å", "energy_meV_per_magnetic_atom": 7.6}, {"order": "spins opposed in 1/3 of the Pt–Pt pairs at 5.56 Å", "energy_meV_per_magnetic_atom": 14.0}, {"order": "spins opposed in all of the Pt–Pt pairs at 5.56 Å", "energy_meV_per_magnetic_atom": 18.3}]}, "ground_state": {"method": "r²SCAN", "program": "dft", "energy_above_hull_meV_per_atom": 0}, "notes_on_the_results": {"notes": ["By their coarse meshes of k-points, the list's energies can be several meV off.", "The polarisation is averaged over about 0.1 eV, and is negative since it favours the minority spin.", "The magnetic order is undecided, since the lowest states are too close to rank with confidence. One of them has opposed spins and no net moment, and the values are for another.", "This is the lowest state found from eight collinear starts. The list's distances and energies, per Pt, are from rougher runs with fewer k-points, on the structure relaxed from parallel spins. With the two compared states relaxed and with the full k-points, the best other state (spins opposed in 1/3 of the pairs at 5.56 Å) lies 2.1 meV per Pt higher. The list leaves out further states, from +47 up.", "The best other state, which lay at +14.0 meV per Pt in the rougher runs, has relaxed into a structure that differs from the ground state's by a strain of up to 0.9% and shifts of up to 0.16 Å. A start with parallel spins that is relaxed from there reaches no clearly lower form.", "It is a half-metal, with its gap in the majority spin. The polarisation's average reaches an edge of that gap, so the polarisation isn't a half-metal's 100% in the other spin, and the crystal may only be near one.", "By the formula's charges, its Pt has four 5d electrons, and in an octahedron spin–orbit coupling usually leaves such an ion with no moment (J = 0). So the real crystal may well have no moments on Pt, and no order of them. In our tests K₂OsBr₆ and Ba₂YIrO₆ kept their moments even with the coupling, though both are really non-magnetic (Warzanowski et al., doi:10.1103/PhysRevB.108.125120, 2023; and Hammerath et al., arXiv:1707.06027, 2017)."]}}